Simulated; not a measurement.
{"formula": "Ca2Ga2O5", "space_group": "Ima2", "property": "electronic permittivity and Born charges", "method": {"name": "HSE06 perturbation theory, with the ions held, on the structure from r²SCAN", "program": "dft", "known_error": "In our tests of HSE06 on 19 crystals without moments, the electronic permittivity was typically 2% from the measured one, and at worst 35% too low."}, "notes": ["The indices and the reflectance, at normal incidence, hold well below the gap and above the vibrations, and the polarisability is by Clausius and Mossotti's relation. A single permittivity is a mean over directions, and the single index and the reflectance follow from the mean electronic permittivity. The principal indices are listed lowest first, and the birefringence is their spread.", "Tensors have x along a and y in the plane of a and b, and a Born tensor is that of the atom at its site's listed position, with a row for each direction of the field. An element's sites are numbered in the structure's order.", "The structure's stability wasn't tested in HSE06.", "The remaining notes are on the crystal's structure and ground state.", "The gap in r²SCAN is typically 20 to 30% too narrow, by our tests."], "structure": {"cell": {"a": 14.581, "b": 5.57, "c": 5.351}, "sites": [["Ca", "8c", 0.1071, 0.0276, 0], ["Ga", "4a", 0, 0, 0.4884], ["Ga", "4b", 0.25, 0.5706, 0.0354], ["O", "4b", 0.25, 0.6238, 0.3855], ["O", "8c", 0.0142, 0.7458, 0.2401], ["O", "8c", 0.1411, 0.0702, 0.4581]], "relaxed_in": "r²SCAN", "starting_structure": "a calculated one from the Materials Project"}, "values": {"electronic_permittivity": 3.44, "refractive_index": 1.85, "principal_refractive_indices": [1.845, 1.849, 1.868], "birefringence": 0.023, "reflectance_below_the_gap": 0.09, "electronic_polarisability_Å3_per_formula_unit": 11.6, "electronic_permittivity_tensor": [[3.49, 0, 0], [0, 3.42, 0], [0, 0, 3.4]], "born_charges_e": [{"site": "Ca", "mean": 2.38, "tensor": [[2.29, 0.06, -0.04], [-0.05, 2.5, 0], [-0.08, 0.05, 2.37]]}, {"site": "Ga1", "mean": 3.32, "tensor": [[3.23, 0.26, 0], [-0.19, 3.43, 0], [0, 0, 3.29]]}, {"site": "Ga2", "mean": 2.73, "tensor": [[3.06, 0, 0], [0, 2.46, 0.11], [0, -0.19, 2.68]]}, {"site": "O1", "mean": -2.09, "tensor": [[-1.99, 0, 0], [0, -1.95, -0.39], [0, -0.4, -2.34]]}, {"site": "O2", "mean": -2.24, "tensor": [[-1.76, 0, 0], [0.01, -2.54, -0.35], [0.01, -0.42, -2.42]]}, {"site": "O3", "mean": -2.12, "tensor": [[-2.68, 0.27, -0.11], [0.31, -1.92, 0.05], [-0.11, 0, -1.77]]}]}, "ground_state": {"method": "r²SCAN", "program": "dft", "energy_above_hull_meV_per_atom": 9, "magnetic_order": "none"}, "notes_on_the_results": {"notes": ["The field's k-mesh was a little too coarse. So the response is corrected by two thirds of the change that r²SCAN shows from that mesh to a converged one, since HSE06's electronic permittivity changed by about that share in our tests. Uncorrected, its mean is 3.41."]}, "run_times": {"this_property": ["HSE06 single point (18 atoms, 15 k-points): 89 s on 16 vCPUs (Intel Xeon).", "HSE06 DFPT permittivity and Born charges with their ground state (18 atoms, 15 k-points): 6.5 min on 16 vCPUs (Intel Xeon).", "r²SCAN DFPT permittivity and Born charges with their ground state (18 atoms, 15 k-points): 68 s on 4 vCPUs (AMD EPYC).", "r²SCAN DFPT permittivity and Born charges with their ground state (18 atoms, 48 k-points, 576-point k-mesh for the field's response in a reduced basis): 5.5 min on 16 vCPUs (Intel Xeon).", "Together these used 3.7 vCPU-hours."]}}